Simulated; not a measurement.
{"formula": "Sr2AcPaO6", "space_group": "P2_1/c", "property": "refractive index and optical absorption", "method": {"name": "r²SCAN by independent particles, moved to HSE06's gap, without excitons, local fields, phonons or spin–orbit coupling", "program": "dft", "known_error": "In our tests on 54 crystals with direct gaps over 1.2 eV, it missed the refractive index measured below the gap by 3% on average, while Abbe numbers were about a quarter too high, and absorption near the edge was often only half the measured."}, "notes": ["If p, d or f levels of Pa form a band edge, spin–orbit coupling mixes them, which can brighten a weak or forbidden transition, though not one that parity forbids, and can shrink the spread between polarisations. r²SCAN misplaces the f levels of Pa, so the transitions from or to them are unreliable.", "The onsets share the error of HSE06's gap. In our three tests on gaps that end in an empty f level, HSE06 without spin–orbit coupling lay 0 to 1.1 eV above the measured optical gap.", "The remaining notes are on the crystal's structure and ground state.", "Few compounds of Pa have been made, so a missing competing phase is likelier than usual.", "Where empty 5f levels set the gap, that in r²SCAN can be far narrower than a hybrid functional's, and we haven't tested it against measurement.", "With spin–orbit coupling a gap in r²SCAN is usually too narrow, so it needn't be nearer the real one than the gap without."], "caution": "Some of these results are doubtful; see the notes after them.", "structure": {"cell": {"a": 6.115, "b": 6.349, "c": 10.722, "beta": 124.64}, "sites": [["Sr", "4e", 0.2303, 0.0474, 0.7431], ["Ac", "2a", 0, 0, 0], ["Pa", "2d", 0.5, 0, 0.5], ["O", "4e", 0.1529, 0.1762, 0.4452], ["O", "4e", 0.2458, 0.7164, 0.4218], ["O", "4e", 0.3934, 0.0676, 0.2696]], "relaxed_in": "r²SCAN", "starting_structure": "a calculated one from the Alexandria database"}, "values": {"refractive_index_at_long_wavelengths": 1.89, "electronic_permittivity": 3.56, "refractive_index_at_589_nm": 1.92, "refractive_index_at_589_nm_by_polarisation": {"nearly perpendicular to the ab plane": 1.9, "along b": 1.92, "at 6° from a": 1.93}, "birefringence_at_long_wavelengths": 0.027, "birefringence_at_589_nm": 0.028, "abbe_number": 46, "onset_of_direct_absorption_at_1_per_μm_eV": 6.1, "onset_above_band_gap_eV": 0.76, "onset_of_direct_absorption_at_10_per_μm_eV": 6.35, "direct_absorption_at_589_nm_per_μm": 0, "efficiency_of_an_ideal_solar_cell_0.5_μm_thick_by_direct_absorption_percent": 0.0}, "ground_state": {"method": "r²SCAN", "program": "dft", "energy_above_hull_meV_per_atom": 21, "magnetic_order": "none"}, "notes_on_the_results": {"notes": ["Every transition is moved up by 1.61 eV, which makes the least direct gap 5.47 eV, as in HSE06. The band gap in HSE06 is 5.34 eV, and without phonons nothing is absorbed between the two.", "The transition across r²SCAN's least direct gap, at Γ, is forbidden or nearly so: its Kane energy 2|p|²/m is under 0.01 eV. The first transition at that point whose mean Kane energy is 1 eV or more lies 1.83 eV higher.", "Direct absorption that is under 1 per μm, but can still matter in a thick piece, begins at the least direct gap of 5.47 eV.", "Some polarisation reaches 1 per μm at 5.59 eV, and each has done so by 5.93 eV. But they don't all reach it at once until 6.11 eV.", "Up to 12 eV, the mean ε₂, smoothed by 0.1 eV, has peaks of 3.0 at 7.0 eV and 5.7 at 9.1 eV.", "Spin–orbit coupling, which is left out, narrows the least direct gap by 0.46 eV, and may move the onsets by as much."]}, "run_times": {"this_property": ["HSE06 single point with band energies (20 atoms, 18 k-points, bands at 7 k-points): 4.4 min on 32 vCPUs (Intel Xeon).", "r²SCAN single point with independent-particle optics, 2 runs (20 atoms, 60 k-points): 71 s (1 k-point for the optics, 106 empty bands) and 22 min (137 empty bands, k·p interpolation between the k-points) on 4 vCPUs (Intel Xeon).", "Together these used 3.9 vCPU-hours."]}}